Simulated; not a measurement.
{"formula": "Rb2MgPu3O12", "space_group": "R-3m", "property": "relaxed structure and formation energy", "method": {"name": "r²SCAN", "program": "dft", "known_error": "On compounds of Pa to Cm in our tests, with or without rVV10, it missed over 50 measured formation enthalpies by 0.07 to 0.08 eV per atom and 147 volumes by 2.2% on average."}, "notes": ["A learned potential took the relaxation's first steps, and DFT finished it. No distortion of lower symmetry was looked for, except any that an order of spins or orbitals brings, so the crystal may be unstable against one.", "The values with spin–orbit coupling rest on a further run, with no atom moved and the spins started along c. All the others leave it out. With Pa to Cm we haven't tested the coupling's effect on the formation energy against measurement, and it can differ much between functionals and between programs.", "The hull is built from a list of measured and predicted phases of these elements, in the same method. Most of those were relaxed by a learned potential and then loosely by DFT, which in a few left the potential's cell as it was.", "In our tests the cohesive energies of Th to Cm missed by up to 1 eV per atom.", "The density takes Pu's mass number as 244.", "A label such as O1 counts that element's sites, in the structure's order.", "The formation energy is relative to bcc Rb, hcp Mg, distorted δ-Pu (not its usual form, antiferromagnetic in r²SCAN, unlike the real metal) and O₂ molecules.", "Our list of phases has no other structure of this formula, so none was compared.", "A partly filled 5f shell has several states in r²SCAN, and a calculation can end in one that is up to 0.1 eV per atom above the lowest, with another gap and another ranking of the magnetic orders.", "The moments on plutonium are the spins alone, without the orbital moment, which opposes the spin and is usually as large or larger. The real moments on plutonium, and their order, may be quite different, or they may vanish.", "Plutonium has no stable isotope, so this crystal is radioactive.", "Its gap is called direct or indirect in the zone of the magnetic cell, which is twice as large as the crystal's primitive cell and folds its bands. r²SCAN puts the filled 5f levels of plutonium too high and the empty ones too low, so the real gap may be much wider than r²SCAN's, as it was by 1.5 to 2 eV in our tests of three dioxides.", "With spin–orbit coupling a gap in r²SCAN is usually too narrow, so it needn't be nearer the real one than the gap without.", "r²SCAN can choose the wrong magnetic order, or give one to a crystal that really has none."], "caution": "Some of these results are doubtful; see the notes after them.", "values": {"formation_energy_eV_per_atom": -2.496, "energy_above_hull_meV_per_atom": 40, "cohesive_energy_eV_per_atom": 5.11, "band_gap_eV": 1.05, "gap_is_direct": false, "least_direct_gap_eV": 1.11, "density_g_per_cm3": 6.1, "volume_Å3_per_atom": 16.94, "magnetic_order": "antiferromagnetic", "kind_of_order_is_decided_in_this_method": false, "net_moment_μB_per_formula_unit": 0.0, "formation_energy_with_spin_orbit_eV_per_atom": -2.588, "band_gap_with_spin_orbit_eV": 0.75, "dimensions_of_bonding": 3, "is_polar": false, "nearest_neighbours_Å": {"Pu–O": 1.84, "Mg–O": 2.05, "Rb–O": 3.23}, "neighbours": {"Rb": "9 O (3 at 3.23, 3 at 3.34 and 3 at 3.58 Å) [3 more O at 3.82 Å]", "Mg": "6 O at 2.05 Å [MgO₆ octahedron]", "Pu": "6 O (2 at 1.84 and 4 at 2.11 Å, the nearest two 180° apart) [PuO₆ octahedron, uneven bonds]", "O1": "1 Pu at 1.84 Å, 1 Mg at 2.05 Å and 1 Rb at 3.34 Å", "O2": "2 Pu at 2.11 Å (136° apart) and 2 Rb at 3.23 and 3.58 Å"}, "shortest_distances_of_other_pairs_Å": {"Mg–Pu": 3.66, "Pu–Pu": 3.91}, "lowest_mixture_of_other_formulas": [{"formula": "RbPuO4", "space_group": "P2_1/c", "share_of_atoms": 0.667, "formation_energy_eV_per_atom": -2.411, "structure_is_by_analogy": true}, {"formula": "PuO2", "space_group": "Fm-3m", "share_of_atoms": 0.167, "formation_energy_eV_per_atom": -3.581, "structure_is_from": "the Materials Project"}, {"formula": "MgO", "space_group": "Fm-3m", "share_of_atoms": 0.111, "formation_energy_eV_per_atom": -2.973, "structure_is_from": "the Materials Project"}, {"formula": "O2", "space_group": "C2/m", "share_of_atoms": 0.056, "formation_energy_eV_per_atom": -0.028, "structure_is_from": "the Materials Project"}], "energy_above_that_mixture_meV_per_atom": 40}, "structure": {"cell": {"a": 7.814, "c": 17.301}, "sites": [["Rb", "6c", 0, 0, 0.3744], ["Mg", "3a", 0, 0, 0], ["Pu", "9d", 0.5, 0, 0.5], ["O", "18h", 0.1271, 0.8729, 0.9351], ["O", "18h", 0.13, 0.87, 0.1943]], "relaxed_in": "r²SCAN", "before_relaxation": {"source": "a calculated one from the Alexandria database", "space_group": "R-3m", "cell": {"a": 7.875, "c": 17.687}, "sites": [["Rb", "6c", 0, 0, 0.3749], ["Mg", "3a", 0, 0, 0], ["Pu", "9d", 0.5, 0, 0.5], ["O", "18h", 0.1278, 0.8722, 0.9351], ["O", "18h", 0.1292, 0.8708, 0.1917]]}}, "notes_on_the_results": {"notes": ["The lowest orders lie so close that the rougher and the final runs rank them differently, so the kind of order isn't decided.", "Through its 6 O, Mg shares corners with 6 Pu. Through its 6 O, Pu shares corners with 2 Mg and 4 Pu (Pu–O–Pu 136°). That count leaves out Rb.", "In its magnetic order, a distortion strains the crystal by up to 1.2% and shifts atoms by up to 0.08 Å, which is averaged out in the structure that is given. Before that averaging, 2/3 of Pu has 6 O (2 at 1.85, 2 at 2.03 and 2 at 2.11 Å) and 1/3 has 6 O (2 at 1.82 and 4 at 2.19 Å).", "Its band edges weren't searched for again with spin–orbit coupling, so its gap with that may be too wide."]}, "run_times": {"relaxation_and_ground_state": ["The learned potential PET-OMat, first guess at the structure, which DFT may not use (18 atoms): 16 s on 4 vCPUs (AMD EPYC).", "r²SCAN single point, 4 runs (18 atoms): from 31 s (108 k-points, light settings) to 88 s (108 k-points, spin-polarised, light settings) on 4 vCPUs (Intel Xeon), summing to 3.6 min.", "r²SCAN single point, 21 runs (spin-polarised): from 15 s (36 atoms, 49 k-points, light settings) to 5.2 min (36 atoms, 54 k-points, light settings) on 16 vCPUs, summing to 40 min.", "r²SCAN relaxation, 3 runs (spin-polarised): from 1.8 min (18 atoms, 5×5×5 k-mesh, 8 steps) to 9.5 min (36 atoms, 75 k-points, 4 steps) on 16 vCPUs (Intel Xeon), summing to 21 min.", "r²SCAN single point with band energies, 3 runs (36 atoms, spin-polarised): from 77 s (12 k-points, bands at 11 k-points) to 3.3 min (75 k-points, bands at 70 k-points) on 16 vCPUs, summing to 6.8 min.", "r²SCAN+SOC single point with band energies (36 atoms, 12 k-points, bands at 11 k-points): 15 min on 16 vCPUs (Intel Xeon).", "Together these used 22 vCPU-hours."]}}